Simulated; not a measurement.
{"formula": "TbNi(SO4)(OH)3", "space_group": "P2_12_12_1", "property": "refractive index and optical absorption", "method": {"name": "r²SCAN+U by independent particles, moved to HSE06's gap, without excitons, local fields, phonons or spin–orbit coupling", "program": "our DFT code", "known_error": "We have no test on magnets or with 4f electrons held in the core, and in our tests on 54 other crystals with direct gaps over 1.2 eV, it missed the refractive index measured below the gap by 3% on average."}, "notes": ["In a magnet one shift for all transitions is crude, and those within an ion's own shell, which colour many such crystals, are missing. The 4f electrons of Tb are held in the core, so every transition from or to them is missing, and the real crystal can absorb light below these onsets.", "The onsets share the error of HSE06's gap. In our tests on 44 magnetic insulators of 3d metals, HSE06 missed the measured gap, mostly an edge of absorption, by 0.7 eV on average, and was usually too wide.", "The remaining notes are on the crystal's structure and ground state.", "A real form can lie above another if it is made at high pressure or temperature. DFT can also misrank two forms, as r²SCAN puts rutile above anatase, and hcp Co above bcc.", "Tb is calculated as trivalent, with its 4f electrons held in the core, so their moment and levels are left out. Its PAW file is pslibrary's, regenerated with an added f projector that was set by agreement with VASP.", "Tb's filled 4f level can really lie above the anions' bands, and narrow the gap greatly.", "In our tests on oxides of divalent Mn or Ni, the gap in r²SCAN with a U was mostly too narrow, by up to 1.8 eV.", "r²SCAN+U can choose the wrong magnetic order, or give one to a crystal that really has none."], "caution": "The crystal's structure or ground state is in some doubt; see the notes after the results.", "values": {"refractive_index_at_long_wavelengths": 1.68, "electronic_permittivity": 2.83, "refractive_index_at_589_nm": 1.7, "refractive_index_at_589_nm_by_polarisation": {"along a": 1.7, "along b": 1.7, "along c": 1.69}, "birefringence_at_long_wavelengths": 0.01, "birefringence_at_589_nm": 0.011, "abbe_number": 65, "onset_of_direct_absorption_at_1_per_μm_eV": 6.03, "onset_above_band_gap_eV": 0.63, "onset_of_direct_absorption_at_10_per_μm_eV": 6.87, "direct_absorption_at_589_nm_per_μm": 0, "efficiency_of_an_ideal_solar_cell_0.5_μm_thick_by_direct_absorption_percent": 0.0}, "structure": {"cell": {"a": 6.19, "b": 6.52, "c": 13.316}, "sites": [["Tb", "4a", 0.2249, 0.1868, 0.4231], ["Ni", "4a", 0.0352, 0.2573, 0.9951], ["H", "4a", 0.0507, 0.0393, 0.6192], ["H", "4a", 0.0869, 0.9612, 0.1013], ["H", "4a", 0.1989, 0.7511, 0.3481], ["S", "4a", 0.2201, 0.525, 0.6823], ["O", "4a", -0.002, 0.9389, 0.8059], ["O", "4a", 0.0068, 0.562, 0.9474], ["O", "4a", 0.0244, 0.9541, 0.035], ["O", "4a", 0.1327, 0.6353, 0.1449], ["O", "4a", 0.1984, 0.3971, 0.2785], ["O", "4a", 0.2067, 0.8271, 0.4099], ["O", "4a", 0.2166, 0.6986, 0.6077]], "relaxed_in": "r²SCAN+U (U = 2.4 eV on Ni)", "starting_structure": "a measured one from the Crystallography Open Database"}, "ground_state": {"method": "r²SCAN+U", "program": "our DFT code", "energy_above_hull_meV_per_atom": 8, "magnetic_order_without_4f_moments": "ferromagnetic", "kind_of_order_is_decided_in_this_method": false}, "notes_on_the_results": {"notes": ["Every transition is moved up by 1.14 eV, which makes the least direct gap 5.89 eV, as in HSE06. The band gap in HSE06 is 5.40 eV, and without a phonon or the flip of a spin nothing is absorbed between the two.", "The transition across r²SCAN+U's least direct gap, at Γ, is forbidden or nearly so: its Kane energy 2|p|²/m is under 0.01 eV. The first transition at that point whose mean Kane energy is 1 eV or more lies 1.19 eV higher.", "Some polarisation reaches 1 per μm at 6.01 eV, and at 6.30 eV all of them do, a spread of 0.29 eV. By axis, it is first reached at 6.29 eV along a, 6.01 eV along b and 6.02 eV along c. In between, the strongest absorption falls back to 0.77 per μm, at 6.20 eV.", "Up to 13 eV, the mean ε₂, smoothed by 0.1 eV, has peaks of 0.64 at 7.0 eV and 3.5 at 11.2 eV.", "The remaining notes are on the crystal's structure and ground state.", "The crystal lies 8 meV per atom above another structure of this formula, a measured one (COD 1508439) in space group Pnma.", "The magnetic order is undecided, since the lowest states are too close to rank with confidence."]}, "run_times": {"this_property": ["Our DFT code, HSE06 single point with band energies (52 atoms, 12 k-points, bands at 9 k-points, spin-polarised): 31 min on 16 vCPUs (Intel Xeon).", "Our DFT code, r²SCAN+U single point with independent-particle optics (52 atoms, 72 k-points, 333 bands, k·p interpolation between the k-points, spin-polarised): 5.6 min on 16 vCPUs (Intel Xeon).", "Our DFT code, r²SCAN+U single point with independent-particle optics (52 atoms, 72 k-points, 1 k-point for the optics, 126 empty bands, spin-polarised): 7.7 min on 16 vCPUs (Intel Xeon).", "Together these used 12 vCPU-hours."]}}